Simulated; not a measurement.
{"material": "amorphous SiO₂/largely crystalline HfO₂ with an oxide layer of 50% Lu and 50% Tl", "family": "dipole layers between amorphous silica and largely crystalline hafnia", "design": {"dopant": "Tl", "codopant": "Lu", "share": 50}, "added_cations_1e14_per_cm2": {"Lu": 3.63, "Tl": 3.63}, "method": "Learned potentials made this structure. NEP89 quenched the two films, and PET-MAD relaxed them, and then, with every mass set to 25 u, melted the middle of the stack at 5000 K, held it at 3200 K for 4.5 ps, cooled it to 1400 K in 9 ps and then to 100 K, and relaxed it. r²SCAN at 500 eV (PAW, Γ point, dipole correction) then relaxed it for up to 12 steps, towards 0.12 eV/Å. Atoms tagged 0 stayed where the potentials put them, and those tagged 2 moved as one body. The undoped stacks' and crystalline oxides' values were calculated beforehand in the DFT code, with the same PAW files. A threshold shift is the vacuum step of a blank, which is the same stack with a layer of HfO₂, less this stack's.", "check_against_measurements": "This method missed its check: for six elements, differences between mean shifts were 0.32 V off, where 0.25 was allowed and predicting no change gives 0.44. That supports a large change's direction, and not its size. The other quantities are unchecked. No measured shift was compared for Lu. No measured shift was compared for Tl.", "limits": "There is no silicon channel, gate metal or fixed charge, and the layer was put at the interface by hand. The potentials have no explicit long-range electrostatics. PET-MAD's energies favour large dipoles more than r²SCAN's do, so it probably exaggerates differences between layers. The slab's free faces can set its gap. The melt's height is fixed by an assumed volume for each oxide, which the added thickness mostly repeats.", "note": "This is one small glass. Its step scatters from glass to glass by 0.6 to 1.2 V, depending on the layer, so only the mean of many is a prediction. A state's shares are as the DFT code divides it among the atoms, and another division would give other shares.", "zero_of_the_shifts": "The blank only adds HfO₂ to HfO₂, which should shift nothing, yet its vacuum step lies 0.26 ± 0.05 V from that of the stack with no layer, for an unknown cause. So the zero of these shifts is unsure by about that much, and those from the blank were mostly more negative than the measured ones.", "threshold_shift_of_all_cells_V": {"mean": -0.734, "standard_error": 0.084, "cells": 125, "mean_from_the_stack_with_no_layer": -0.454}, "r2SCAN": {"vacuum_step_hafnia_less_silica_eV": -1.723, "slab_gap_eV": 3.472, "highest_filled_state_shares": {"O": 0.64, "Si": 0.03, "Hf": 0.01, "Lu": 0.01, "Tl": 0.32}, "lowest_empty_state_shares": {"O": 0.4, "Si": 0.0, "Hf": 0.6, "Lu": 0.0, "Tl": 0.0}, "threshold_shift_V": 0.578, "largest_force_left_eV_per_angstrom": 0.078, "dopants": {"Lu": {"effective_coordination_number": 5.43, "oxygen_bond_angstrom": 2.207, "share_of_its_oxygens_on_Si": 0.53, "share_of_its_oxygens_on_Hf": 0.58}, "Tl": {"effective_coordination_number": 3.27, "oxygen_bond_angstrom": 2.589, "share_of_its_oxygens_on_Si": 0.6, "share_of_its_oxygens_on_Hf": 0.47}}, "Si_O_Si_bridges": 42, "oxygens_on_one_Si": 12, "O_O_bonds": 0}, "structure_from_the_learned_potentials": {"cell_angstrom": [10.5, 10.5, 29.0], "elements": "O O O O O O O O O Si O O Si Si O Si Si Si O O O O O O O Si O O O O O Si O O O O O O O O O O Si Si Si O Si O O O Si O O O Si Si O O Si Si Si O Si O Si Si O O Si O Si Si O Hf O O Hf Hf Hf O O Hf Hf O O O O Hf O O O O Hf Hf Hf Hf Hf O O O O Hf Hf O O O Hf O Hf O O O Hf Hf O O Hf O O Hf O Hf O O O Hf Hf O O O O O O Hf O O O O O O O O O O Lu Tl Lu O Tl O O O Lu O Tl O O Lu Tl O", "tags": "0110111011010100010100100010011100100001110011011111110100010000010011112111221212211112112211111122211222221222112122222212122111112212221211111111111111111111", "positions_angstrom": [[2.528, 2.356, 7.765], [2.253, 9.972, 9.941], [7.957, 7.867, 9.521], [9.384, 2.866, 5.492], [2.862, 1.169, 12.123], [7.812, 6.446, 12.052], [9.954, 10.404, 12.955], [5.701, 1.542, 8.15], [3.958, 1.648, 9.959], [1.758, 8.351, 9.848], [9.777, 0.232, 5.762], [0.114, 8.307, 10.023], [1.121, 2.605, 8.539], [10.248, 6.002, 13.822], [4.651, 5.591, 5.222], [5.046, 5.304, 8.376], [5.757, 1.38, 6.537], [9.185, 8.956, 9.616], [10.267, 6.33, 7.578], [0.982, 5.415, 14.684], [6.161, 8.542, 7.88], [0.676, 4.146, 8.382], [5.04, 10.344, 12.484], [8.3, 8.687, 6.21], [2.06, 7.514, 8.363], [2.782, 2.344, 6.146], [3.181, 6.97, 15.436], [6.246, 7.569, 5.437], [6.214, 5.723, 7.345], [8.74, 10.158, 10.608], [0.783, 8.145, 16.141], [8.641, 5.214, 11.485], [2.756, 3.814, 5.458], [6.211, 10.37, 6.063], [6.542, 2.05, 10.423], [10.495, 1.789, 7.697], [9.468, 9.701, 8.216], [2.093, 6.323, 6.053], [4.251, 1.66, 5.924], [5.58, 8.051, 13.718], [1.37, 1.986, 10.026], [5.293, 6.557, 9.408], [6.706, 8.83, 6.383], [8.045, 3.649, 6.078], [2.278, 7.787, 16.54], [5.799, 8.571, 10.809], [3.29, 5.213, 6.041], [2.016, 6.692, 17.818], [10.054, 5.172, 12.392], [2.472, 7.53, 10.984], [4.301, 1.178, 13.001], [5.246, 3.956, 9.268], [7.486, 9.31, 12.708], [7.724, 3.873, 11.87], [1.117, 7.121, 7.092], [6.874, 2.494, 11.924], [1.428, 1.684, 5.497], [7.371, 4.934, 5.25], [9.78, 4.975, 8.344], [2.601, 0.968, 10.499], [6.162, 5.963, 5.739], [6.855, 2.518, 6.102], [9.676, 9.382, 6.645], [8.59, 4.231, 7.518], [10.389, 1.69, 6.066], [6.308, 7.877, 9.404], [3.717, 4.89, 7.571], [0.492, 8.458, 6.4], [5.874, 8.987, 12.39], [9.194, 5.142, 9.895], [5.307, 2.344, 9.45], [8.571, 10.446, 12.181], [3.556, 9.103, 23.778], [7.809, 8.414, 17.212], [9.012, 1.16, 17.577], [5.316, 4.174, 18.901], [1.807, 2.702, 23.348], [1.808, 7.951, 23.345], [0.071, 2.298, 17.101], [7.059, 6.662, 23.714], [3.506, 0.167, 20.107], [3.556, 5.287, 22.247], [5.307, 7.95, 23.346], [10.235, 5.474, 20.076], [9.007, 5.696, 14.892], [7.483, 2.592, 19.613], [7.316, 5.438, 20.092], [0.06, 0.037, 22.247], [0.155, 0.199, 20.187], [1.344, 4.068, 17.338], [0.055, 3.852, 23.771], [5.306, 9.417, 21.958], [1.838, 1.336, 19.686], [5.303, 9.602, 19.155], [5.436, 6.255, 19.46], [2.206, 7.28, 19.785], [5.44, 2.345, 19.675], [6.646, 7.899, 19.263], [0.058, 6.663, 23.714], [3.558, 1.412, 23.72], [1.808, 4.166, 21.956], [9.09, 7.433, 19.785], [4.974, 7.756, 15.962], [8.809, 9.421, 21.954], [1.809, 1.44, 21.766], [8.81, 6.692, 21.76], [8.807, 2.7, 23.34], [0.058, 9.104, 23.772], [8.814, 0.778, 19.464], [7.054, 3.851, 23.767], [5.304, 1.438, 21.76], [7.058, 1.411, 23.711], [8.925, 4.068, 19.397], [3.241, 4.376, 18.076], [5.307, 6.689, 21.762], [8.948, 6.806, 17.885], [5.305, 2.701, 23.341], [8.806, 4.169, 21.953], [8.813, 1.441, 21.758], [0.056, 5.286, 22.246], [1.81, 6.688, 21.762], [7.057, 0.035, 22.245], [1.747, 1.195, 17.698], [3.557, 3.854, 23.773], [0.284, 1.293, 15.414], [7.056, 5.286, 22.245], [3.557, 0.036, 22.251], [10.342, 2.563, 19.388], [5.876, 9.197, 17.176], [4.771, 6.342, 17.534], [3.206, 2.859, 19.468], [3.414, 5.579, 20.033], [1.81, 9.415, 21.954], [8.808, 7.953, 23.342], [6.815, 0.122, 20.121], [3.557, 6.661, 23.717], [0.057, 1.412, 23.717], [5.305, 4.168, 21.951], [5.122, 1.039, 18.219], [7.058, 9.102, 23.771], [3.888, 3.251, 16.635], [10.079, 7.609, 13.633], [9.209, 4.04, 17.416], [7.881, 1.38, 12.524], [10.382, 9.663, 14.877], [2.297, 5.313, 11.069], [7.862, 7.436, 13.986], [5.407, 2.421, 12.714], [6.873, 4.286, 16.136], [8.51, 9.083, 15.525], [4.014, 8.091, 19.644], [0.415, 8.062, 19.851], [0.003, 5.718, 16.688], [3.317, 9.026, 16.828], [0.423, 2.34, 13.166], [8.737, 9.283, 18.819], [6.828, 7.026, 15.93], [3.637, 1.149, 16.601], [3.273, 4.626, 14.374], [3.909, 1.137, 14.542]]}, "structure_after_r2SCAN": {"cell_angstrom": [10.5, 10.5, 29.0], "elements": "O O O O O O O O O Si O O Si Si O Si Si Si O O O O O O O Si O O O O O Si O O O O O O O O O O Si Si Si O Si O O O Si O O O Si Si O O Si Si Si O Si O Si Si O O Si O Si Si O Hf O O Hf Hf Hf O O Hf Hf O O O O Hf O O O O Hf Hf Hf Hf Hf O O O O Hf Hf O O O Hf O Hf O O O Hf Hf O O Hf O O Hf O Hf O O O Hf Hf O O O O O O Hf O O O O O O O O O O Lu Tl Lu O Tl O O O Lu O Tl O O Lu Tl O", "tags": "0110111011010100010100100010011100100001110011011111110100010000010011112111221212211112112211111122211222221222112122222212122111112212221211111111111111111111", "positions_angstrom": [[2.528, 2.356, 7.765], [2.268, 9.985, 9.855], [7.999, 7.804, 9.456], [9.384, 2.866, 5.492], [2.913, 1.087, 12.071], [7.873, 6.387, 11.967], [10.045, 10.338, 12.805], [5.701, 1.542, 8.15], [3.986, 1.672, 9.955], [1.768, 8.368, 9.827], [9.777, 0.232, 5.762], [0.128, 8.305, 10.016], [1.121, 2.605, 8.539], [10.453, 5.912, 13.611], [4.651, 5.591, 5.222], [5.046, 5.304, 8.376], [5.757, 1.38, 6.537], [9.194, 8.922, 9.59], [10.267, 6.33, 7.578], [1.205, 5.282, 14.402], [6.161, 8.542, 7.88], [0.676, 4.146, 8.382], [5.145, 10.287, 12.364], [8.3, 8.687, 6.21], [2.06, 7.514, 8.363], [2.782, 2.344, 6.146], [3.443, 6.78, 15.196], [6.246, 7.569, 5.437], [6.214, 5.723, 7.345], [8.7, 10.136, 10.542], [1.041, 7.924, 15.908], [8.684, 5.138, 11.427], [2.756, 3.814, 5.458], [6.211, 10.37, 6.063], [6.601, 2.035, 10.381], [10.495, 1.789, 7.697], [9.468, 9.701, 8.216], [2.093, 6.323, 6.053], [4.251, 1.66, 5.924], [5.699, 7.97, 13.632], [1.394, 1.987, 10.023], [5.29, 6.554, 9.402], [6.706, 8.83, 6.383], [8.045, 3.649, 6.078], [2.54, 7.581, 16.299], [5.879, 8.529, 10.763], [3.29, 5.213, 6.041], [2.3, 6.468, 17.564], [10.143, 5.074, 12.222], [2.509, 7.596, 10.98], [4.372, 1.084, 12.894], [5.268, 3.962, 9.269], [7.573, 9.263, 12.673], [7.762, 3.826, 11.874], [1.117, 7.121, 7.092], [6.93, 2.44, 11.89], [1.428, 1.684, 5.497], [7.371, 4.934, 5.25], [9.78, 4.975, 8.344], [2.631, 0.959, 10.446], [6.162, 5.963, 5.739], [6.855, 2.518, 6.102], [9.676, 9.382, 6.645], [8.59, 4.231, 7.518], [10.389, 1.69, 6.066], [6.349, 7.839, 9.366], [3.717, 4.89, 7.571], [0.492, 8.458, 6.4], [5.974, 8.93, 12.329], [9.159, 5.101, 9.847], [5.34, 2.351, 9.447], [8.623, 10.41, 12.121], [3.896, 8.922, 23.497], [8.071, 8.232, 17.006], [9.32, 1.007, 17.331], [5.655, 4.011, 18.623], [2.147, 2.521, 23.066], [2.148, 7.77, 23.064], [0.385, 2.127, 16.828], [7.399, 6.481, 23.433], [3.836, 0.014, 19.832], [3.896, 5.106, 21.966], [5.647, 7.769, 23.065], [10.572, 5.283, 19.805], [9.248, 5.642, 14.716], [7.813, 2.418, 19.37], [7.651, 5.263, 19.823], [0.401, -0.143, 21.966], [0.488, 0.03, 19.913], [1.676, 3.881, 17.035], [0.395, 3.672, 23.49], [5.646, 9.237, 21.677], [2.138, 1.21, 19.416], [5.61, 9.445, 18.922], [5.762, 6.069, 19.198], [2.536, 7.096, 19.511], [5.768, 2.202, 19.417], [6.949, 7.72, 18.979], [0.398, 6.482, 23.433], [3.898, 1.232, 23.439], [2.148, 3.986, 21.675], [9.434, 7.266, 19.519], [5.211, 7.601, 15.753], [9.149, 9.24, 21.673], [2.149, 1.259, 21.485], [9.15, 6.511, 21.479], [9.147, 2.519, 23.059], [0.398, 8.924, 23.491], [9.138, 0.595, 19.199], [7.394, 3.67, 23.486], [5.644, 1.258, 21.479], [7.398, 1.23, 23.43], [9.245, 3.888, 19.125], [3.578, 4.265, 17.776], [5.647, 6.508, 21.481], [9.253, 6.628, 17.639], [5.645, 2.52, 23.06], [9.146, 3.989, 21.672], [9.153, 1.261, 21.477], [0.397, 5.105, 21.964], [2.15, 6.508, 21.481], [7.397, -0.146, 21.964], [2.024, 0.996, 17.444], [3.897, 3.673, 23.492], [0.574, 1.134, 15.151], [7.396, 5.106, 21.964], [3.897, -0.145, 21.97], [10.686, 2.403, 19.13], [6.141, 9.044, 16.946], [5.011, 6.124, 17.302], [3.537, 2.69, 19.141], [3.743, 5.392, 19.775], [2.15, 9.234, 21.673], [9.148, 7.772, 23.061], [7.161, -0.078, 19.858], [3.897, 6.481, 23.436], [0.398, 1.231, 23.436], [5.645, 3.987, 21.67], [5.494, 0.891, 17.977], [7.398, 8.922, 23.49], [4.233, 3.136, 16.348], [10.304, 7.516, 13.39], [9.521, 3.856, 17.146], [7.941, 1.337, 12.497], [10.674, 9.482, 14.627], [2.541, 5.372, 10.97], [8.072, 7.368, 13.847], [5.454, 2.349, 12.654], [7.208, 4.12, 15.831], [8.806, 8.943, 15.347], [4.332, 7.914, 19.401], [0.756, 7.884, 19.604], [0.303, 5.545, 16.441], [3.565, 8.814, 16.631], [0.458, 2.301, 12.979], [9.066, 9.1, 18.57], [7.073, 6.869, 15.744], [3.94, 1.044, 16.46], [3.494, 4.412, 14.125], [4.008, 0.942, 14.422]]}, "run_times": ["melt and quench of 2 cells with the learned potential PET-MAD, 64 runs (160 atoms): 1,968 to 5,215 s each on 4 vCPUs (AMD EPYC, Intel Xeon).", "r²SCAN relaxation, 125 runs (160 atoms): 128 to 1,288 s each on 16 vCPUs (AMD EPYC, Intel Xeon).", "HSE06 single point, 4 runs (160 atoms): 514 to 918 s each on 16 vCPUs (AMD EPYC, Intel Xeon)."]}